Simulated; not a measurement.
{"formula": "LiFePO4", "space_group": "Cmcm", "property": "electric field gradients and quadrupole couplings", "method": {"name": "r²SCAN+U (U = 2.5 eV on Fe)", "program": "dft", "known_error": "In our tests on 74 crystals, none a known magnet or with a U, 83 quadrupole couplings lay typically 10% from the measured ones, but small ones can be far off, and in four salts with nearly degenerate d orbitals Fe's Mössbauer splittings were mostly 1.6 to 3 times too large."}, "notes": ["The gradients are for atoms at rest. Vzz is the tensor's principal value of largest size. A coupling is the size of eQVzz/h, for the isotope's tabulated quadrupole moment Q (Stone, IAEA, INDC(NDS)-0833, 2021). A site's number counts its element's sites in the structure's order.", "The gradients are those of the magnetic state, whose order, uneven filling of the orbitals or slight distortion can give a site a gradient or an asymmetry that the structure's symmetry forbids. Where it makes a site's atoms differ, the largest is given. An NQR line leaves out the hyperfine field of that order, which would split it.", "The remaining notes are on the crystal's structure and ground state.", "The measured crystal that matches it was made under high pressure, and may be only metastable at normal pressure.", "A real form can lie above another if it is made at high pressure or temperature. DFT can also misrank two forms, as r²SCAN puts rutile above anatase, and hcp Co above bcc.", "In our tests on oxides, the gap in r²SCAN with a U missed measured ones by 0.5 eV on average, and was about as often too wide as too narrow.", "r²SCAN+U can choose the wrong magnetic order, or give one to a crystal that really has none."], "caution": "The crystal's structure or ground state is in some doubt; see the notes after the results.", "structure": {"cell": {"a": 5.588, "b": 8.252, "c": 6.15}, "sites": [["Li", "4c", 0, 0.3358, 0.25], ["Fe", "4a", 0, 0, 0], ["P", "4c", 0, 0.6494, 0.25], ["O", "8f", 0, 0.2458, 0.5449], ["O", "8g", 0.2217, 0.5349, 0.25]], "relaxed_in": "r²SCAN+U (U = 2.5 eV on Fe)", "starting_structure": "a measured one from the Crystallography Open Database"}, "values": {"sites": {"Li": {"Vzz_1e21_V_per_m2": -0.2, "asymmetry": 0.03, "Vzz_axis": "along c", "isotope": "7Li", "quadrupole_coupling_size_MHz": 0.198, "highest_NQR_line_MHz": 0.099}, "Fe": {"Vzz_1e21_V_per_m2": 15.7, "asymmetry": 0.53}, "P": {"Vzz_1e21_V_per_m2": 0.72, "asymmetry": 0.76}, "O1": {"Vzz_1e21_V_per_m2": 9.36, "asymmetry": 0.42, "isotope": "17O", "quadrupole_coupling_size_MHz": 5.8, "highest_NQR_line_MHz": 1.68}, "O2": {"Vzz_1e21_V_per_m2": 9.09, "asymmetry": 0.06, "isotope": "17O", "quadrupole_coupling_size_MHz": 5.63, "highest_NQR_line_MHz": 1.69}}}, "measured": ["Measured on LiFePO4 (Pnma): field gradient asymmetry 0.77 (for Fe, at 4.2 K, by Mössbauer spectroscopy, on a powder)."], "ground_state": {"method": "r²SCAN+U", "program": "dft", "energy_above_hull_meV_per_atom": 12, "magnetic_order": "antiferromagnetic"}, "notes_on_the_results": {"notes": ["The remaining notes are on the crystal's structure and ground state.", "The crystal lies 12 meV per atom above another structure of this formula, a measured one (COD 4001845) in space group Pnma.", "In rougher runs, whose k-points may differ, another magnetic order has nearly the lowest one's energy, and a gap in r²SCAN+U that is about 0.6 eV narrower.", "The electrons with a U may settle in several states, and this is the lowest that a search found in this cell."]}, "run_times": {"this_property": ["r²SCAN+U single point with electric field gradients (14 atoms, 288 k-points, spin-polarised): 16 s on 16 vCPUs (AMD EPYC)."]}}